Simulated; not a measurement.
{"formula": "MnVF5", "space_group": "C2/c", "property": "surface energy and band edges", "of": {"face": "(1 1 0)", "termination": "Mn, with F at 1.08 Å beneath it as cut"}, "method": {"name": "r²SCAN+U (U = 1.7 eV on Mn and 1 eV on V) on a slab", "program": "dft"}, "notes": ["The cut isn't flat, but goes round some atoms.", "The cut breaks 21.1 Mn–F (2.04 to 2.48 Å) bonds per nm², for the two new faces together.", "The slab is bare and stoichiometric. A learned potential (PET-OMat) chose its cut and starting positions, from which r²SCAN+U relaxed it.", "The remaining notes are on the crystal's structure and ground state.", "In our tests on five chlorides and bromides, the gap in r²SCAN with a U was up to 1.5 eV too narrow. We have tested no fluoride, whose gap may be several eV too narrow.", "r²SCAN+U can choose the wrong magnetic order, or give one to a crystal that really has none."], "caution": "Some of these results are doubtful; see the notes after them.", "values": {"surface_energy_J_per_m2": null, "ionisation_energy_eV": null, "electron_affinity_eV": null}, "structure": {"cell": {"a": 8.726, "b": 6.284, "c": 7.536, "beta": 115.94}, "sites": [["Mn", "4e", 0, 0.4613, 0.25], ["V", "4a", 0, 0, 0], ["F", "4e", 0, 0.1075, 0.25], ["F", "8f", 0.0199, 0.2995, 0.9612], ["F", "8f", 0.2404, 0.0318, 0.6297]], "relaxed_in": "r²SCAN+U (U = 1.7 eV on Mn and 1 eV on V)", "starting_structure": "a calculated one from the Alexandria database", "slab": {"atoms": 42, "thickness_A": 14.7, "surface_cell": {"a": 5.38, "b": 7.54, "gamma": 110.8}}}, "ground_state": {"method": "r²SCAN+U", "program": "dft", "energy_above_hull_meV_per_atom": 6, "magnetic_order": "ferromagnetic"}, "notes_on_the_results": {"notes": ["More than 3.5 Å below the face, neighbouring atoms move 0.5 Å against each other as the slab relaxes, so it may no longer be a piece of this crystal. So its figures are unreliable, and none is given as a value.", "In the slab, the orbitals that have a U started from the crystal's own filling. The free atoms were slightly shaken. Some or all of the outer V ions ended in another filling than the crystal's. The outer ions' other fillings weren't searched, and one may lie lower."], "on_the_method": {"known_error": "None applies, since it gives no value."}}, "run_times": {"this_property": ["The learned potential PET-OMat, first guess at the structure, which DFT may not use (14 atoms): 19 s on 4 vCPUs (Intel Xeon).", "The learned potential PET-OMat, screening and relaxations of candidate slabs, 4 runs: from 98 s (at most 96 atoms, 1 face) to 7.4 min (at most 96 atoms, 15 faces) on 16 vCPUs, summing to 14 min.", "r²SCAN+U relaxation in a fixed cell, 8 runs (spin-polarised): from 19 s (14 atoms, 60 k-points, 5 steps) to 4.2 min (84 atoms, 6 k-points, cell with vacuum, 7 steps) on 16 vCPUs (AMD EPYC), summing to 18 min.", "r²SCAN+U single point, 2 runs (14 atoms, spin-polarised): 21 s (64 k-points) and 21 s (60 k-points) on 4 vCPUs (AMD EPYC).", "r²SCAN+U single point, 8 runs (spin-polarised): from 15 s (28 atoms, 48 k-points) to 2.0 min (84 atoms, 12 k-points, cell with vacuum) on 16 vCPUs (AMD EPYC), summing to 7.6 min.", "r²SCAN+U single point with band energies, 2 runs (84 atoms, spin-polarised, cell with vacuum): 4.2 min (12 k-points, bands at 20 k-points) and 4.2 min (8 k-points, bands at 22 k-points) on 16 vCPUs (AMD EPYC).", "r²SCAN+U single point with band energies (14 atoms, 45 k-points, bands at 1 k-point, spin-polarised): 13 s on 4 vCPUs (Intel Xeon).", "HSE06 single point with band energies (14 atoms, 45 k-points, bands at 4 k-points, spin-polarised): 63 s on 16 vCPUs (AMD EPYC).", "HSE06 single point, 2 runs (56 atoms, spin-polarised, cell with vacuum): 1.8 h (4 k-points) and 4.4 h (6 k-points) on 16 vCPUs (AMD EPYC).", "Together these used 111 vCPU-hours.", "These runs were for 3 cuts of its faces together."]}}